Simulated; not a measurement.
{"formula": "Ba2Ga7Ge", "space_group": "P-4m2", "property": "plasma frequency and Fermi velocity", "method": {"name": "r²SCAN", "program": "The DFT code and BoltzTraP2 26.3.1", "known_error": "In our tests on 28 metals, its plasma frequencies missed the measured ones by 13% in the median and were mostly too high, most of all in the magnets Fe and FeSn, at 1.7 and 2.6 times the measured."}, "notes": ["BoltzTraP2 interpolated the bands from 1470 irreducible k-points. The sums over the Fermi surface are at 300 K, without spin–orbit coupling. The plasma frequency is Drude's, unscreened. All electrons are taken to have one mean free path λ, which isn't calculated. Correlations that make electrons heavier are left out."], "values": {"plasma_frequency_eV": 5.02, "rms_fermi_velocity_1e5_m_per_s": 9.35, "resistivity_times_mean_free_path_1e-16_ohm_m2": 19.4, "lowest_plasma_frequency_eV": 2.11, "highest_plasma_frequency_eV": 5.96, "resistivity_times_mean_free_path_along_best_axis_1e-16_ohm_m2": 14.0, "resistivity_times_mean_free_path_along_worst_axis_1e-16_ohm_m2": 84.6}, "structure": {"cell": {"a": 4.61, "c": 10.599}, "sites": [["Ba", "2g", 0, 0.5, 0.2505], ["Ga", "1a", 0, 0, 0], ["Ga", "1b", 0.5, 0.5, 0], ["Ga", "1c", 0.5, 0.5, 0.5], ["Ga", "2g", 0, 0.5, 0.6267], ["Ga", "2g", 0, 0.5, 0.8723], ["Ge", "1d", 0, 0, 0.5]], "relaxed_in": "r²SCAN", "starting_structure": "a calculated one from the Alexandria database"}, "ground_state": {"method": "r²SCAN", "program": "dft", "energy_above_hull_meV_per_atom": 21, "magnetic_order": "none"}, "notes_on_the_results": {"notes": ["The plasma frequency is 5.96 eV in the ab plane and 2.11 along c, with a root mean square of 5.02. On their own k-mesh, these sums have 0.25 states per eV and atom at the Fermi level.", "The resistivity times λ is 14.0 × 10⁻¹⁶ Ω m² in the ab plane and 84.6 along c, with a harmonic mean of 19.4."]}, "run_times": {"this_property": ["r²SCAN single point with band energies (10 atoms, 196 k-points, bands at 40 k-points): 26 s on 4 vCPUs (AMD EPYC).", "r²SCAN single point with band energies, 8 runs (10 atoms, 196 k-points): from 13 s (bands at 105 k-points) to 63 s (bands at 1,470 k-points) on 16 vCPUs (AMD EPYC), summing to 3.6 min.", "BoltzTraP2, band interpolation and Boltzmann transport, 5 runs (10 atoms): from 6 s (5 bands, 40 irreducible k-points) to 24 s (6 bands, 1,470 irreducible k-points) on 4 vCPUs (Intel Xeon), summing to 66 s.", "Together these used 64 vCPU-minutes."]}}